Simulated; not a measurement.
{"formula": "NaCaPaS4", "space_group": "Imma", "property": "band gap", "method": {"name": "HSE06, without phonons or spin–orbit coupling, but for the values that name the coupling", "program": "dft", "known_error": "In our three tests on gaps that end in an empty f level, HSE06 without spin–orbit coupling lay 0 to 1.1 eV above the measured optical gap."}, "notes": ["The change that spin–orbit coupling makes to the gap is from HSE06 made self-consistent with it.", "Coordinates of k are in the reciprocal axes of the conventional cell.", "The remaining notes are on the crystal's structure and ground state.", "Few compounds of Pa have been made, so a missing competing phase is likelier than usual."], "values": {"band_gap_eV": 2.87, "gap_type": "indirect, but nearly direct", "valence_top_at": "zone-boundary point k = (0, 0, 1)", "conduction_bottom_at": "Γ", "least_direct_gap_eV": 2.89, "least_direct_gap_at": "zone-boundary point k = (0, 0, 1)", "band_gap_with_spin_orbit_eV": 2.69, "gap_type_with_spin_orbit": "direct, or nearly so", "least_direct_gap_with_spin_orbit_eV": 2.69}, "structure": {"cell": {"a": 8.107, "b": 8.252, "c": 11.354}, "sites": [["Na", "4e", 0, 0.25, 0.6378], ["Ca", "4c", 0.25, 0.25, 0.25], ["Pa", "4a", 0, 0, 0], ["S", "8h", 0, 0.0181, 0.2262], ["S", "8i", 0.2152, 0.25, 0.0001]], "relaxed_in": "r²SCAN+rVV10", "starting_structure": "a calculated one from the Alexandria database"}, "ground_state": {"method": "r²SCAN+rVV10", "program": "dft", "energy_above_hull_meV_per_atom": 55, "band_gap_eV": 1.94, "band_gap_with_spin_orbit_eV": 1.73, "magnetic_order": "none"}, "run_times": {"this_property": ["HSE06 single point with band energies (14 atoms, 3×3×3 k-mesh, bands at 5 k-points): 79 s on 16 vCPUs (AMD EPYC).", "HSE06 single point (14 atoms, 2×2×2 k-mesh): 59 s on 16 vCPUs (AMD EPYC).", "HSE06+SOC single point (14 atoms, 2×2×2 k-mesh): 2.2 min on 16 vCPUs (AMD EPYC).", "Together these used 73 vCPU-minutes."]}}